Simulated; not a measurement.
{"formula": "Ca3N2", "space_group": "Ia-3", "property": "infrared spectrum", "method": {"name": "r²SCAN, from the harmonic vibrations at Γ and the Born charges", "program": "dft", "known_error": "In our tests of r²SCAN on 200 measured infrared and Raman lines of 41 crystals, half of the frequencies were within 1.6% and nine in ten within 7%, soft ones worst, but no intensity was compared with a measurement."}, "notes": ["By symmetry, the optical modes are 4Ag + 4Eg + 14Tg, seen in Raman spectra alone; 16Tu, seen in infrared spectra alone; and 5Au + 5Eu, seen in neither.", "Only a few kinds of bond are examined in naming a mode's motion, so it may also stretch others.", "The lines are at their harmonic, transverse frequencies. Stability away from Γ wasn't calculated. Intensities are areas, averaged over directions and for a mole of the formula as it's written. A relative one has the largest as 100, and is null where symmetry forbids the line. Only the main shares of the kinetic energy are given.", "The remaining notes are on the crystal's structure and ground state.", "The gap in r²SCAN is typically 20 to 30% too narrow, by our tests."], "structure": {"cell": {"a": 11.402}, "sites": [["Ca", "48e", 0.096, 0.1396, 0.6326], ["N", "8a", 0, 0, 0], ["N", "24d", 0.2893, 0, 0.25]], "relaxed_in": "r²SCAN", "starting_structure": "a calculated one from the Materials Project"}, "values": {"infrared_active_lines": 16, "strongest_line_cm-1": 346, "its_intensity_km_per_mol": 2522, "total_intensity_km_per_mol": 4409, "highest_polar_longitudinal_frequency_cm-1": 518, "lines": [{"frequency_cm-1": 134, "symmetry": "Tu", "relative_intensity": 0, "raman_active": false, "kinetic_energy": "Ca 90%"}, {"frequency_cm-1": 141, "symmetry": "Ag", "relative_intensity": null, "raman_active": true, "kinetic_energy": "Ca 94%"}, {"frequency_cm-1": 143, "symmetry": "Tg", "relative_intensity": null, "raman_active": true, "kinetic_energy": "Ca 93%"}, {"frequency_cm-1": 143, "symmetry": "Au", "relative_intensity": null, "raman_active": false, "kinetic_energy": "Ca 80%, N 20%"}, {"frequency_cm-1": 147, "symmetry": "Tu", "relative_intensity": 0, "raman_active": false, "kinetic_energy": "Ca 95%"}, {"frequency_cm-1": 152, "symmetry": "Tg", "relative_intensity": null, "raman_active": true, "kinetic_energy": "Ca 93%"}, {"frequency_cm-1": 154, "symmetry": "Tu", "relative_intensity": 0, "raman_active": false, "kinetic_energy": "Ca 88%"}, {"frequency_cm-1": 154, "symmetry": "Eg", "relative_intensity": null, "raman_active": true, "kinetic_energy": "Ca 97%"}, {"frequency_cm-1": 157, "symmetry": "Eu", "relative_intensity": null, "raman_active": false, "kinetic_energy": "Ca 79%, N 21%"}, {"frequency_cm-1": 158, "symmetry": "Tg", "relative_intensity": null, "raman_active": true, "kinetic_energy": "Ca 85%, N 15%"}, {"frequency_cm-1": 168, "symmetry": "Tg", "relative_intensity": null, "raman_active": true, "kinetic_energy": "Ca 98%"}, {"frequency_cm-1": 178, "symmetry": "Tg", "relative_intensity": null, "raman_active": true, "kinetic_energy": "Ca 87%"}, {"frequency_cm-1": 185, "symmetry": "Eg", "relative_intensity": null, "raman_active": true, "kinetic_energy": "Ca 98%"}, {"frequency_cm-1": 192, "symmetry": "Tu", "relative_intensity": 0, "raman_active": false, "kinetic_energy": "Ca 99%"}, {"frequency_cm-1": 196, "symmetry": "Eu", "relative_intensity": null, "raman_active": false, "kinetic_energy": "Ca 95%"}, {"frequency_cm-1": 209, "symmetry": "Au", "relative_intensity": null, "raman_active": false, "kinetic_energy": "Ca 91%"}, {"frequency_cm-1": 222, "symmetry": "Au", "relative_intensity": null, "raman_active": false, "kinetic_energy": "Ca 72%, N 28%"}, {"frequency_cm-1": 226, "symmetry": "Tg", "relative_intensity": null, "raman_active": true, "kinetic_energy": "Ca 92%"}, {"frequency_cm-1": 233, "symmetry": "Tu", "relative_intensity": 0, "raman_active": false, "kinetic_energy": "Ca 81%, N 19%"}, {"frequency_cm-1": 240, "symmetry": "Tg", "relative_intensity": null, "raman_active": true, "kinetic_energy": "Ca 93%"}, {"frequency_cm-1": 247, "symmetry": "Tu", "relative_intensity": 0, "raman_active": false, "kinetic_energy": "Ca 94%"}, {"frequency_cm-1": 258, "symmetry": "Ag", "relative_intensity": null, "raman_active": true, "kinetic_energy": "Ca 93%"}, {"frequency_cm-1": 260, "symmetry": "Tu", "relative_intensity": 0, "raman_active": false, "kinetic_energy": "Ca 91%"}, {"frequency_cm-1": 265, "symmetry": "Tg", "relative_intensity": null, "raman_active": true, "kinetic_energy": "Ca 92%"}, {"frequency_cm-1": 284, "symmetry": "Tu", "relative_intensity": 0, "raman_active": false, "kinetic_energy": "Ca 94%"}, {"frequency_cm-1": 285, "symmetry": "Eu", "relative_intensity": null, "raman_active": false, "kinetic_energy": "Ca 82%, N 18%"}, {"frequency_cm-1": 291, "symmetry": "Tg", "relative_intensity": null, "raman_active": true, "kinetic_energy": "Ca 92%"}, {"frequency_cm-1": 297, "symmetry": "Tu", "relative_intensity": 0, "raman_active": false, "kinetic_energy": "N 87%", "motion": "stretches Ca–N"}, {"frequency_cm-1": 305, "symmetry": "Au", "relative_intensity": null, "raman_active": false, "kinetic_energy": "N 57%, Ca 43%", "motion": "stretches Ca–N"}, {"frequency_cm-1": 313, "symmetry": "Ag", "relative_intensity": null, "raman_active": true, "kinetic_energy": "Ca 92%"}, {"frequency_cm-1": 321, "symmetry": "Eg", "relative_intensity": null, "raman_active": true, "kinetic_energy": "Ca 95%"}, {"frequency_cm-1": 322, "symmetry": "Tu", "relative_intensity": 3, "raman_active": false, "kinetic_energy": "N 91%", "motion": "stretches Ca–N"}, {"frequency_cm-1": 322, "symmetry": "Tg", "relative_intensity": null, "raman_active": true, "kinetic_energy": "N 76%, Ca 24%", "motion": "stretches Ca–N"}, {"frequency_cm-1": 331, "symmetry": "Tg", "relative_intensity": null, "raman_active": true, "kinetic_energy": "N 79%, Ca 21%", "motion": "stretches Ca–N"}, {"frequency_cm-1": 332, "symmetry": "Eu", "relative_intensity": null, "raman_active": false, "kinetic_energy": "N 70%, Ca 30%", "motion": "stretches Ca–N"}, {"frequency_cm-1": 337, "symmetry": "Tu", "relative_intensity": 0, "raman_active": false, "kinetic_energy": "N 84%, Ca 16%", "motion": "stretches Ca–N"}, {"frequency_cm-1": 342, "symmetry": "Tu", "relative_intensity": 67, "raman_active": false, "kinetic_energy": "N 85%, Ca 15%", "motion": "stretches Ca–N"}, {"frequency_cm-1": 342, "symmetry": "Ag", "relative_intensity": null, "raman_active": true, "kinetic_energy": "N 78%, Ca 22%", "motion": "stretches Ca–N"}, {"frequency_cm-1": 346, "symmetry": "Tu", "relative_intensity": 100, "raman_active": false, "kinetic_energy": "N 82%, Ca 18%", "motion": "stretches Ca–N"}, {"frequency_cm-1": 361, "symmetry": "Tg", "relative_intensity": null, "raman_active": true, "kinetic_energy": "N 91%", "motion": "stretches Ca–N"}, {"frequency_cm-1": 378, "symmetry": "Eg", "relative_intensity": null, "raman_active": true, "kinetic_energy": "N 90%", "motion": "stretches Ca–N"}, {"frequency_cm-1": 381, "symmetry": "Tu", "relative_intensity": 0, "raman_active": false, "kinetic_energy": "N 95%", "motion": "stretches Ca–N"}, {"frequency_cm-1": 433, "symmetry": "Au", "relative_intensity": null, "raman_active": false, "kinetic_energy": "N 86%", "motion": "stretches Ca–N"}, {"frequency_cm-1": 457, "symmetry": "Tg", "relative_intensity": null, "raman_active": true, "kinetic_energy": "N 89%", "motion": "stretches Ca–N"}, {"frequency_cm-1": 458, "symmetry": "Tu", "relative_intensity": 0, "raman_active": false, "kinetic_energy": "N 94%", "motion": "stretches Ca–N"}, {"frequency_cm-1": 466, "symmetry": "Tg", "relative_intensity": null, "raman_active": true, "kinetic_energy": "N 87%", "motion": "stretches Ca–N"}, {"frequency_cm-1": 467, "symmetry": "Eu", "relative_intensity": null, "raman_active": false, "kinetic_energy": "N 88%", "motion": "stretches Ca–N"}, {"frequency_cm-1": 478, "symmetry": "Tu", "relative_intensity": 0, "raman_active": false, "kinetic_energy": "N 95%", "motion": "stretches Ca–N"}]}, "ground_state": {"method": "r²SCAN", "program": "dft", "energy_above_hull_meV_per_atom": 0, "magnetic_order": "none"}, "notes_on_the_results": {"notes": ["The Born charges, as means over directions and each element's atoms, are 1.94 for Ca and −2.91 for N. A flat surface's strongest phonon polariton, at which the permittivity is −1, lies at 496 cm⁻¹."]}, "run_times": {"this_property": ["r²SCAN DFPT Γ-point phonons, permittivity and Born charges with their ground state (40 atoms, 3×3×3 k-mesh, further k-points of its own for the field's response): 3.7 min on 16 vCPUs (AMD EPYC)."]}}